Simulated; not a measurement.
{"formula": "CsBa2Ni2H11", "space_group": "I4/mmm", "property": "electric field gradients and quadrupole couplings", "method": {"name": "r²SCAN", "program": "our DFT code", "known_error": "In our tests on 74 crystals, 83 quadrupole couplings of various elements lay typically 10% from the measured ones, and within 25% four times in five, though small ones can be far off."}, "notes": ["The gradients are for atoms at rest. Vzz is the tensor's principal value of largest size. A coupling is the size of eQVzz/h, for the isotope's tabulated quadrupole moment Q (Stone, IAEA, INDC(NDS)-0833, 2021). A site's number counts its element's sites in the structure's order.", "The gradient at Ni is less sure than the known error says. In our repeats of gradients over 0.3 × 10²¹ V/m² that passed our other checks, our DFT code's and VASP's sizes differed by over a quarter at 17 of 48 sites of Ni and 12 of 44 of Ir, against 4% of all others.", "Our tests had no ²H."], "caution": "The crystal's structure or ground state is in some doubt; see the notes after the results.", "values": {"sites": {"Cs": {"Vzz_1e21_V_per_m2": 0.93, "asymmetry": 0.0, "isotope": "133Cs", "quadrupole_coupling_size_MHz": 0.077, "highest_NQR_line_MHz": 0.017}, "Ba": {"Vzz_1e21_V_per_m2": 0.92, "asymmetry": 0.0, "Vzz_axis": "along c", "isotope": "137Ba", "quadrupole_coupling_size_MHz": 5.25, "highest_NQR_line_MHz": 2.62}, "Ni": {"Vzz_1e21_V_per_m2": -4.62, "asymmetry": 0.0, "isotope": "61Ni", "quadrupole_coupling_size_MHz": 18.1, "highest_NQR_line_MHz": 9.05}, "H1": {"Vzz_1e21_V_per_m2": 0.82, "asymmetry": 0.0, "isotope": "2H", "quadrupole_coupling_size_MHz": 0.056, "highest_NQR_line_MHz": 0.042}, "H2": {"Vzz_1e21_V_per_m2": 0.31, "asymmetry": 0.0, "isotope": "2H", "quadrupole_coupling_size_MHz": 0.021, "highest_NQR_line_MHz": 0.016}, "H3": {"Vzz_1e21_V_per_m2": 1.09, "asymmetry": 0.01, "isotope": "2H", "quadrupole_coupling_size_MHz": 0.075, "highest_NQR_line_MHz": 0.057}}}, "structure": {"cell": {"a": 5.717, "c": 13.618}, "sites": [["Cs", "2a", 0, 0, 0], ["Ba", "4d", 0, 0.5, 0.25], ["Ni", "4e", 0, 0, 0.377], ["H", "2b", 0, 0, 0.5], ["H", "4e", 0, 0, 0.2506], ["H", "16m", 0.1875, 0.1875, 0.3826]], "relaxed_in": "r²SCAN", "starting_structure": "a calculated one, made by putting other elements into a structure from the Materials Project or the Crystallography Open Database and relaxing it with the learned potential PET-OMat"}, "ground_state": {"method": "r²SCAN", "program": "our DFT code", "energy_above_hull_meV_per_atom": 22, "magnetic_order": "none"}, "notes_on_the_results": {"notes": ["The remaining notes are on the crystal's structure and ground state.", "In r²SCAN, a gap as narrow as this crystal's is often half the real one, or less."]}, "run_times": {"this_property": ["Our DFT code, r²SCAN single point with electric field gradients (16 atoms, 200 k-points): 29 s on 4 vCPUs (Intel Xeon)."]}}